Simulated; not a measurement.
{"formula": "SrHfS3", "space_group": "Pnma", "property": "band gap under pressure", "method": {"name": "r²SCAN, from cells of slightly less and more volume with the shape and atoms relaxed, at 0 K", "program": "dft", "known_error": "In our tests of r²SCAN on nine mostly stiff crystals without moments, the gap's dE/d ln V was on average 1.0 eV from the measured one and its dE/dP 7 meV per GPa, though a soft crystal's error per GPa can be many times that."}, "notes": ["The slopes leave out spin–orbit coupling, which can change them.", "The remaining notes are on the crystal's structure and ground state.", "The gap in r²SCAN is typically 20 to 30% too narrow, by our tests.", "With spin–orbit coupling a gap in r²SCAN is usually too narrow, so it needn't be nearer the real one than the gap without."], "caution": "The crystal's structure or ground state is in some doubt; see the notes after the results.", "values": {"gap_slope_with_pressure_meV_per_GPa": -13.5, "gap_slope_with_log_volume_eV": 1.06, "least_direct_gap_slope_with_log_volume_eV": 1.06, "hydrostatic_bulk_modulus_GPa": 78.2}, "structure": {"cell": {"a": 7.088, "b": 9.746, "c": 6.741}, "sites": [["Sr", "4c", 0.0768, 0.25, 0.4768], ["Hf", "4a", 0, 0, 0], ["S", "4c", 0.4823, 0.25, 0.5941], ["S", "8d", 0.1981, 0.548, 0.694]], "relaxed_in": "r²SCAN", "starting_structure": "a calculated one from the Materials Project"}, "ground_state": {"method": "r²SCAN", "program": "dft", "energy_above_hull_meV_per_atom": 7, "band_gap_eV": 1.82, "band_gap_with_spin_orbit_eV": 1.71, "magnetic_order": "none"}, "notes_on_the_results": {"notes": ["With 2% less and more volume (steps of 0.02 in ln V), and the shape and atoms relaxed, the pressure changes by +1.61 and −1.52 GPa, which is a bulk modulus of 78.2 GPa. Each 1% of volume changes a by 0.25%, b by 0.30% and c by 0.44%.", "The r²SCAN gap changes by −23 meV when squeezed and by +20 meV when stretched, so dE/d ln V is 1.06 eV and dE/dP is −13.5 meV per GPa.", "The gap stays direct, so the least direct gap has nearly the same slope.", "The remaining notes are on the crystal's structure and ground state.", "The crystal lies 7 meV per atom above another structure of this formula, one from OQMD in space group Pnma too but with its atoms arranged differently."]}, "run_times": {"this_property": ["r²SCAN relaxation in a fixed cell, 8 runs (20 atoms, 90 k-points): from 16 s (1 step) to 33 s (4 steps) on 16 vCPUs (AMD EPYC), summing to 3.1 min.", "r²SCAN single point with band energies, 3 runs (20 atoms, 24 k-points): from 15 s (bands at 33 k-points) to 18 s (bands at 52 k-points) on 16 vCPUs (AMD EPYC), summing to 50 s.", "Together these used 63 vCPU-minutes."]}}